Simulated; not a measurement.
{"material": "amorphous SiO₂/largely crystalline HfO₂ with an oxide layer of 75% Ta and 25% P", "family": "dipole layers between amorphous silica and largely crystalline hafnia", "design": {"dopant": "Ta", "codopant": "P", "share": 25}, "added_cations_1e14_per_cm2": {"P": 1.81, "Ta": 5.44}, "method": "Learned potentials made this structure. NEP89 quenched the two films, and PET-MAD relaxed them, and then, with every mass set to 25 u, melted the middle of the stack at 5000 K, held it at 3200 K for 4.5 ps, cooled it to 1400 K in 9 ps and then to 100 K, and relaxed it. r²SCAN at 500 eV (PAW, Γ point, dipole correction) then relaxed it for up to 12 steps, towards 0.12 eV/Å. Atoms tagged 0 stayed where the potentials put them, and those tagged 2 moved as one body. The undoped stacks' and crystalline oxides' values were calculated beforehand in the DFT code, with the same PAW files. A threshold shift is the vacuum step of a blank, which is the same stack with a layer of HfO₂, less this stack's. In trials with P alone, no chain of bonds joined the silica to the hafnia in 3 of 16 cells. The shift of such a cell is that of two separate faces with the oxide between them, and not of a bonded gate stack.", "check_against_measurements": "This method missed its check: for six elements, differences between mean shifts were 0.32 V off, where 0.25 was allowed and predicting no change gives 0.44. That supports a large change's direction, and not its size. The other quantities are unchecked.", "limits": "There is no silicon channel, gate metal or fixed charge, and the layer was put at the interface by hand. The potentials have no explicit long-range electrostatics. PET-MAD's energies favour large dipoles more than r²SCAN's do, so it probably exaggerates differences between layers. The slab's free faces can set its gap. The melt's height is fixed by an assumed volume for each oxide, which the added thickness mostly repeats.", "note": "This is one small glass. Its step scatters from glass to glass by 0.6 to 1.2 V, depending on the layer, so only the mean of many is a prediction. A state's shares are as the DFT code divides it among the atoms, and another division would give other shares.", "zero_of_the_shifts": "The blank only adds HfO₂ to HfO₂, which should shift nothing, yet its vacuum step lies 0.26 ± 0.05 V from that of the stack with no layer, for an unknown cause. So the zero of these shifts is unsure by about that much, and those from the blank were mostly more negative than the measured ones. This layer's mean shift is negative from the blank and positive from the stack with no layer, so the calculation doesn't show which way it moves a threshold.", "threshold_shift_of_all_cells_V": {"mean": -0.209, "standard_error": 0.077, "cells": 125, "mean_from_the_stack_with_no_layer": 0.042}, "r2SCAN": {"vacuum_step_hafnia_less_silica_eV": -0.97, "slab_gap_eV": 3.8, "highest_filled_state_shares": {"O": 0.95, "Si": 0.0, "Hf": 0.05, "Ta": 0.0, "P": 0.0}, "lowest_empty_state_shares": {"O": 0.35, "Si": 0.01, "Hf": 0.02, "Ta": 0.61, "P": 0.0}, "threshold_shift_V": -0.656, "largest_force_left_eV_per_angstrom": 0.101, "dopants": {"P": {"effective_coordination_number": 3.89, "oxygen_bond_angstrom": 1.542, "share_of_its_oxygens_on_Si": 0.0, "share_of_its_oxygens_on_Hf": 0.43}, "Ta": {"effective_coordination_number": 4.79, "oxygen_bond_angstrom": 1.916, "share_of_its_oxygens_on_Si": 0.31, "share_of_its_oxygens_on_Hf": 0.42}}, "Si_O_Si_bridges": 44, "oxygens_on_one_Si": 8, "O_O_bonds": 0}, "structure_from_the_learned_potentials": {"cell_angstrom": [10.5, 10.5, 30.0], "elements": "O Si O O O O O O O O O O O Si Si Si O O Si Si O O O O Si Si O Si Si O Si O Si O O O O Si O Si Si O O O Si O O O O O Si O O O O O O O Si O Si O Si O O Si Si Si Si O O O O Hf O O O Hf O O O Hf O O Hf O O Hf Hf O O Hf O O O O Hf O O O O Hf Hf O Hf O Hf Hf O Hf O O O Hf O O Hf O O Hf O O O Hf Hf O Hf O O O O Hf Hf O O Hf O O O O O Hf O O O Ta O Ta O O Ta O O Ta O O O O Ta O O Ta O O O P P O O O O O", "tags": "1001100011101111001100100000111001101100011111010110100111100001110011001211212221112211222111111221212222212112122211212211211122122112211122211111111111111111111111111111", "positions_angstrom": [[7.748, 10.016, 20.343], [8.002, 7.991, 6.086], [7.133, 3.147, 7.457], [7.952, 6.49, 9.517], [1.779, 6.331, 10.829], [8.863, 3.274, 5.549], [6.727, 7.056, 5.699], [1.797, 2.548, 8.536], [9.387, 7.643, 12.445], [3.078, 6.174, 16.597], [3.694, 5.611, 12.464], [3.029, 1.208, 6.622], [10.014, 10.169, 11.972], [6.123, 10.212, 11.764], [8.588, 3.736, 13.341], [2.298, 6.504, 12.361], [7.755, 9.486, 5.424], [6.931, 1.698, 5.2], [4.48, 4.773, 11.273], [3.313, 9.193, 11.788], [6.109, 5.636, 7.832], [7.339, 0.576, 7.561], [0.62, 4.269, 9.721], [2.779, 5.827, 8.438], [5.842, 5.8, 6.245], [6.678, 1.872, 8.327], [9.803, 2.257, 8.005], [6.895, 0.259, 6.002], [4.88, 9.046, 9.411], [1.041, 6.184, 13.336], [1.87, 0.97, 14.648], [10.271, 7.116, 8.217], [10.006, 3.238, 6.686], [2.199, 10.29, 11.33], [5.395, 3.521, 11.747], [5.298, 10.439, 6.004], [5.529, 5.705, 10.451], [6.686, 2.594, 11.412], [10.113, 4.796, 7.132], [2.876, 5.554, 6.838], [8.895, 7.682, 8.876], [6.962, 2.222, 9.864], [8.074, 3.271, 11.883], [5.793, 10.153, 10.182], [8.988, 8.967, 11.632], [10.127, 3.421, 13.715], [8.03, 8.326, 7.671], [3.26, 4.207, 10.363], [1.516, 6.285, 6.253], [4.72, 9.736, 12.498], [0.819, 0.582, 11.718], [4.183, 9.732, 8.17], [6.424, 1.218, 12.233], [0.881, 2.665, 6.037], [4.234, 6.1, 6.114], [9.159, 8.758, 10.034], [2.67, 8.058, 12.734], [3.773, 8.471, 10.426], [2.047, 5.132, 9.762], [3.01, 3.944, 6.645], [10.464, 6.344, 6.793], [6.355, 4.455, 5.43], [4.367, 0.51, 7.208], [8.522, 5.33, 13.457], [0.386, 1.69, 10.584], [6.352, 6.365, 9.233], [2.219, 2.569, 6.956], [7.271, 3.165, 5.844], [0.396, 2.676, 9.283], [5.795, 7.842, 8.977], [9.401, 7.14, 5.787], [5.075, 1.674, 8.11], [0.382, 10.107, 20.829], [9.218, 10.166, 24.372], [3.973, 7.375, 21.027], [2.171, 9.888, 19.049], [5.718, 8.702, 22.978], [9.364, 6.019, 20.64], [2.218, 0.925, 22.792], [2.219, 3.45, 22.98], [7.468, 0.959, 24.748], [1.132, 5.968, 17.496], [0.9, 3.821, 17.309], [9.614, 2.329, 16.065], [7.467, 7.584, 23.268], [3.966, 6.21, 24.739], [9.318, 2.295, 19.225], [3.954, 3.391, 19.524], [2.218, 10.167, 24.373], [3.969, 9.018, 24.799], [9.216, 0.92, 22.789], [5.747, 0.474, 20.663], [7.43, 1.916, 21.122], [7.323, 2.782, 17.355], [5.583, 1.782, 19.206], [7.341, 7.342, 21.169], [7.336, 3.055, 19.4], [3.968, 0.96, 24.743], [2.218, 8.7, 22.981], [4.45, 6.637, 18.627], [5.719, 6.176, 22.787], [2.202, 5.985, 20.713], [3.968, 2.335, 23.273], [9.218, 3.445, 22.983], [5.718, 4.919, 24.369], [7.465, 3.77, 24.798], [3.966, 7.586, 23.27], [9.292, 0.832, 20.663], [7.467, 9.018, 24.795], [3.738, 8.655, 19.269], [3.897, 10.058, 20.818], [0.469, 3.767, 24.798], [8.148, 4.538, 20.492], [5.719, 10.168, 24.372], [9.22, 8.697, 22.98], [0.465, 6.208, 24.748], [0.519, 8.687, 19.367], [3.926, 2.077, 21.157], [9.221, 6.169, 22.787], [2.211, 0.771, 20.65], [2.212, 6.174, 22.789], [3.969, 3.769, 24.798], [1.214, 1.122, 13.19], [0.556, 3.469, 19.437], [0.468, 7.58, 23.273], [6.802, 6.529, 19.022], [5.614, 6.016, 20.648], [0.094, 5.5, 15.613], [0.469, 9.016, 24.8], [7.467, 6.211, 24.74], [3.308, 0.205, 14.676], [2.218, 4.918, 24.371], [7.467, 2.332, 23.274], [0.558, 7.389, 21.131], [0.539, 4.768, 21.039], [0.468, 2.332, 23.272], [5.718, 3.452, 22.978], [5.69, 9.208, 19.397], [2.284, 4.752, 19.068], [0.512, 2.108, 21.14], [5.721, 0.926, 22.791], [9.218, 4.917, 24.372], [0.466, 0.957, 24.744], [2.043, 7.295, 19.069], [5.96, 0.823, 15.795], [9.796, 6.658, 14.031], [5.823, 8.421, 15.119], [0.407, 3.507, 15.521], [3.855, 4.815, 21.007], [5.798, 4.252, 19.762], [10.108, 9.551, 16.413], [7.827, 6.871, 15.284], [7.622, 2.901, 14.392], [7.385, 8.243, 19.266], [7.447, 9.33, 12.058], [9.205, 7.747, 19.398], [10.206, 5.432, 18.802], [0.976, 0.11, 15.702], [4.761, 9.953, 15.63], [7.153, 8.33, 17.219], [1.985, 2.505, 15.149], [7.74, 1.782, 15.908], [4.154, 9.408, 17.216], [4.518, 4.337, 17.542], [5.645, 6.327, 16.429], [6.696, 7.459, 16.031], [4.38, 5.817, 17.319], [8.523, 10.5, 15.89], [2.217, 2.201, 19.207], [9.877, 10.062, 18.237], [10.004, 8.292, 14.936], [0.412, 7.94, 17.282]]}, "structure_after_r2SCAN": {"cell_angstrom": [10.5, 10.5, 30.0], "elements": "O Si O O O O O O O O O O O Si Si Si O O Si Si O O O O Si Si O Si Si O Si O Si O O O O Si O Si Si O O O Si O O O O O Si O O O O O O O Si O Si O Si O O Si Si Si Si O O O O Hf O O O Hf O O O Hf O O Hf O O Hf Hf O O Hf O O O O Hf O O O O Hf Hf O Hf O Hf Hf O Hf O O O Hf O O Hf O O Hf O O O Hf Hf O Hf O O O O Hf Hf O O Hf O O O O O Hf O O O Ta O Ta O O Ta O O Ta O O O O Ta O O Ta O O O P P O O O O O", "tags": "1001100011101111001100100000111001101100011111010110100111100001110011001211212221112211222111111221212222212112122211212211211122122112211122211111111111111111111111111111", "positions_angstrom": [[7.787, 10.424, 20.374], [8.002, 7.991, 6.086], [7.133, 3.147, 7.457], [7.947, 6.499, 9.519], [1.771, 6.348, 10.827], [8.863, 3.274, 5.549], [6.727, 7.056, 5.699], [1.797, 2.548, 8.536], [9.427, 7.708, 12.406], [3.105, 6.512, 16.628], [3.668, 5.626, 12.461], [3.029, 1.208, 6.622], [10.002, 10.24, 11.967], [6.126, 10.247, 11.756], [8.56, 3.899, 13.368], [2.279, 6.536, 12.365], [7.755, 9.486, 5.424], [6.931, 1.698, 5.2], [4.464, 4.79, 11.279], [3.31, 9.23, 11.795], [6.109, 5.636, 7.832], [7.339, 0.576, 7.561], [0.619, 4.287, 9.706], [2.779, 5.827, 8.438], [5.842, 5.8, 6.245], [6.678, 1.872, 8.327], [9.803, 2.257, 8.005], [6.895, 0.259, 6.002], [4.882, 9.062, 9.42], [1.026, 6.24, 13.349], [1.878, 1.195, 14.602], [10.271, 7.116, 8.217], [10.006, 3.238, 6.686], [2.182, 10.323, 11.365], [5.378, 3.536, 11.748], [5.298, 10.439, 6.004], [5.518, 5.713, 10.449], [6.694, 2.637, 11.421], [10.113, 4.796, 7.132], [2.876, 5.554, 6.838], [8.895, 7.682, 8.876], [6.966, 2.252, 9.865], [8.049, 3.368, 11.921], [5.79, 10.183, 10.172], [8.997, 9.024, 11.607], [10.094, 3.598, 13.775], [8.03, 8.326, 7.671], [3.25, 4.218, 10.363], [1.516, 6.285, 6.253], [4.719, 9.783, 12.489], [0.814, 0.644, 11.721], [4.183, 9.732, 8.17], [6.454, 1.249, 12.227], [0.881, 2.665, 6.037], [4.234, 6.1, 6.114], [9.16, 8.787, 10.01], [2.676, 8.083, 12.725], [3.764, 8.511, 10.43], [2.043, 5.148, 9.766], [3.01, 3.944, 6.645], [10.464, 6.344, 6.793], [6.355, 4.455, 5.43], [4.367, 0.51, 7.208], [8.461, 5.491, 13.495], [0.379, 1.719, 10.564], [6.347, 6.374, 9.236], [2.219, 2.569, 6.956], [7.271, 3.165, 5.844], [0.392, 2.697, 9.272], [5.79, 7.852, 8.984], [9.401, 7.14, 5.787], [5.075, 1.674, 8.11], [0.385, 10.515, 20.793], [9.252, 10.586, 24.412], [4.006, 7.783, 21.058], [2.21, 10.272, 19.091], [5.752, 9.123, 23.019], [9.398, 6.422, 20.672], [2.252, 1.346, 22.832], [2.253, 3.871, 23.02], [7.502, 1.38, 24.788], [1.153, 6.291, 17.516], [0.938, 4.118, 17.341], [9.628, 2.564, 16.149], [7.501, 8.004, 23.309], [4.0, 6.63, 24.78], [9.347, 2.678, 19.272], [3.98, 3.789, 19.573], [2.252, 10.588, 24.414], [4.003, 9.438, 24.84], [9.25, 1.34, 22.829], [5.78, 0.876, 20.702], [7.448, 2.331, 21.159], [7.349, 3.068, 17.4], [5.605, 2.17, 19.247], [7.366, 7.774, 21.205], [7.36, 3.449, 19.431], [4.002, 1.38, 24.784], [2.252, 9.121, 23.021], [4.467, 7.004, 18.666], [5.753, 6.597, 22.827], [2.216, 6.39, 20.749], [4.002, 2.755, 23.313], [9.252, 3.866, 23.024], [5.752, 5.34, 24.409], [7.499, 4.19, 24.839], [4.0, 8.007, 23.31], [9.31, 1.248, 20.736], [7.501, 9.438, 24.835], [3.774, 9.042, 19.306], [3.94, 10.455, 20.847], [0.503, 4.187, 24.839], [8.202, 4.934, 20.506], [5.753, 10.589, 24.412], [9.254, 9.117, 23.021], [0.499, 6.628, 24.789], [0.541, 9.077, 19.34], [3.961, 2.473, 21.198], [9.255, 6.59, 22.828], [2.244, 1.155, 20.693], [2.246, 6.595, 22.83], [4.003, 4.19, 24.838], [1.206, 1.294, 13.145], [0.579, 3.84, 19.485], [0.501, 8.001, 23.314], [6.82, 6.918, 19.088], [5.63, 6.411, 20.701], [0.065, 5.736, 15.652], [0.503, 9.437, 24.84], [7.501, 6.631, 24.78], [3.333, 0.461, 14.622], [2.252, 5.339, 24.412], [7.501, 2.753, 23.314], [0.59, 7.807, 21.154], [0.565, 5.174, 21.075], [0.502, 2.752, 23.313], [5.752, 3.872, 23.018], [5.727, 9.626, 19.387], [2.293, 5.135, 19.102], [0.542, 2.511, 21.188], [5.755, 1.346, 22.832], [9.252, 5.338, 24.412], [0.5, 1.378, 24.784], [2.063, 7.68, 19.083], [5.938, 1.104, 15.912], [9.783, 6.804, 14.053], [5.858, 8.728, 15.14], [0.405, 3.74, 15.576], [3.87, 5.222, 21.04], [5.83, 4.635, 19.844], [10.092, 9.792, 16.346], [7.818, 7.122, 15.281], [7.591, 3.088, 14.433], [7.409, 8.633, 19.307], [7.449, 9.355, 12.027], [9.231, 8.131, 19.416], [10.238, 5.798, 18.828], [0.978, 0.316, 15.629], [4.761, 10.236, 15.653], [7.226, 8.622, 17.226], [1.96, 2.724, 15.126], [7.738, 2.026, 15.97], [4.125, 9.682, 17.222], [4.545, 4.696, 17.606], [5.663, 6.654, 16.473], [6.726, 7.76, 16.048], [4.401, 6.175, 17.367], [8.504, 10.746, 15.817], [2.247, 2.585, 19.268], [9.903, 10.377, 18.136], [9.991, 8.466, 14.9], [0.433, 8.232, 17.266]]}, "run_times": ["melt and quench of 2 cells with the learned potential PET-MAD, 64 runs (172 atoms): 3,131 to 8,071 s each on 4 vCPUs (AMD EPYC).", "r²SCAN relaxation, 128 runs (172 atoms): 114 to 1,486 s each on 16 vCPUs (AMD EPYC, Intel Xeon).", "HSE06 single point, 4 runs (172 atoms): 612 to 1,026 s each on 16 vCPUs (AMD EPYC, Intel Xeon)."]}